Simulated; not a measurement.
{"title": "A matched pair for the selective deposition of HfO₂: HfI₄, with no inhibitor, on Cu(111) and on Ta₂O₅", "precursor": "HfI₄ [hafnium tetraiodide]", "series": ["Selective deposition: each precursor, with no inhibitor, on two surfaces. The first is bare Cu(111), and the second is amorphous Ta₂O₅ with 4.7 OH per nm²", "Selective deposition: HfI₄ [hafnium tetraiodide], with no inhibitor, on two surfaces. The first is bare Cu(111), and the second is each member in turn"], "method": "Plane-wave PAW DFT, on periodic slabs. Learned potentials quenched any glass and proposed the poses and paths, and r²SCAN+rVV10 refined the lowest, so it gives the structures, bond lengths and charges. The other functionals' energies are single points on those structures, with hybrids only where the slab has a gap. A lower pose or path may exist, and only a few sorts of first reaction were searched.", "known_errors": "Such calculations failed our test of whether they predict a measured selectivity. A kinetic rule, which we fixed beforehand, turned their energies into a call of growth on one surface, on the other, or with no selectivity. It was right for 22 of 50 published cases (44%), where always saying “no selectivity” is right for 25. Of the 25 selective cases it got 6 and had 3 backwards, and it called 9 of the other 25 selective. Where all the functionals agreed it was right for 19 of 38. On 24 further cases it got 11, as does that same guess. This tests the slabs, the energies and that rule together, and says nothing of any one energy's accuracy. The simpler comparisons of rates that are given here weren't tested themselves, and neither they nor the methods' agreement should be read as a forecast of whether or where a film grows. Each surface is one small, ideal patch, which is taken to stay as it is. A rate is that of the most reactive site that was found, however scarce, so a face with few such sites can seem as reactive as one with many. Steps, grain boundaries, dirt, later reactions, the precursor's decomposition in the gas and the growth of nuclei are left out, so a ratio of first steps' rates isn't a film's selectivity. This method's transition states missed our check against measurements: r²SCAN+rVV10 put 18 of 19, mostly of small molecules on silicon and metals, lower against the gas than experiments do, and was off by 0.38 eV on average (76% of their mean size, or 3.7 decades in a rate at 250 °C), and rev-vdW-DF2 by 0.30 eV (59%). A second check judged r²SCAN+rVV10's mean errors by pass marks that we fixed beforehand. Its measurements are mostly of small molecules, and its desorptions mostly of weakly bound ones, near 200 K. The 55 free-energy barriers to desorption from metals were 22% off, mostly too high, which passes, but is no better than guessing one value for all (rev-vdW-DF2 was 30% off, mostly too low, and misses). Without Au and Ag r²SCAN+rVV10's error is 32%, which would miss. The 31 on bare oxides and graphite were 18% off, which passes (rev-vdW-DF2 was 29% off, and misses). The 20 prefactors of desorption were 1.5 decades off, mostly too high, which only just passes, but is no better than guessing one value for all. The 16 free-energy barriers to a first reaction on metals were 26% off, mostly too low, which misses (rev-vdW-DF2 was 26% off, mostly too low, and misses). The 14 free-energy barriers to a layer's decomposition on metals were 51% off, mostly too high, which misses, and is no better than guessing one value for all (rev-vdW-DF2 was 50% off, and misses). The worst was four times too high, in a perfect layer that left its fragments no free site, and 3 more layers gave no value. The 10 chances that a precursor reacts at a collision were 4.2 decades off, too high in 8, which misses, and is no better than guessing one value for all (rev-vdW-DF2 was 4.0 decades off, too high in 8, and misses). About half of those references are our estimates from the dose that saturates a face, whereas the calculation is for its best site. The 12 chances that H₂ or CH₄ reacts at a collision with a metal were 1.6 decades off, too high in 12, which passes (rev-vdW-DF2 was 1.0 decades off, too high in 10, and passes). The 43 full layers' densities were 27% off, which misses. On metals the outcome was right for 42 of 43 molecules that react on heating, and 18 of 27 that leave whole, which misses. Another 5 of its slowest cases hadn't ended. No rate was checked for a precursor of Mo, Ru or Hf, on a native oxide, or for any precursor on a layer. The Ta₂O₅ slab isn't in its lowest form. The values here count from the slab as it was prepared, unless they say otherwise.", "definitions": "Energies are electronic ones, in eV, with no zero-point term. A binding energy, a top and a reaction energy count from the surface and the molecule apart, and are negative where they lie lower. A reaction's top is its highest saddle, or what stands in for one, and its products may lie higher still. Its barrier is that top above the whole molecule's bound state, as it's given. No barrier was searched between that state and the gas or a path's start, so the desorption barrier is taken as the binding's size. A reaction's values are those of the site where its path was followed, and its product may lie lower at another. A table of the fastest reaction's rates takes each method's own fastest at each temperature. Where an earlier saddle is given, though, it does lie between the gas and the bound state, and the top is the highest after it. A star marks what is bound to the surface, and ·H a molecule or ligand that has taken up a hydrogen.", "rates": {"about": "Rates are by transition-state theory, from each named method's energies on r²SCAN+rVV10's structures, with a value for each temperature. The spread is the range of the methods' logarithms. rev-vdW-DF2 and optB88-vdW are close kin, so their agreement shows little. Gases are ideal, with their translation, rigid rotation, symmetry number and spin. Calculated vibrations are r²SCAN+rVV10's harmonic ones, of the whole molecule and of the surface's light atoms that it engages. A small imaginary one counts as real, and any under 50 cm⁻¹ is raised to that. Estimated vibrations come from a rule of ours, which turns a gas's rigid motions into soft vibrations and is fitted to calculated ones, so their prefactors are only typical ones. On 919 calculated states, most of them outside that fit, it misses the free energy's thermal part by 12% on average (about 13-fold in a rate at 280 °C), and by far more with bulky ligands, so it's shifted to match a like calculated state where there is one. Every site is taken to cover 0.2 nm², to match the calculated one, to ignore its neighbours and to trap each molecule that strikes it while it's empty. Desorption follows from that by detailed balance. Where an earlier saddle lies between the gas and the bound molecule, desorption has to cross that too. “At once” marks a constant over kT/h, about 10¹³ s⁻¹, where this theory fails and no spread is given. A reaction's rate is how fast an unreacted site is converted for good, if that were its only reaction. A product can fall back until its by-product leaves, or until a further step uses it up, which is assumed to take a second. Only the time that a site spends unreacted is counted, so a rate can exceed that step's. The rate includes the wait for a molecule, so it can't exceed the collisions, and methods that all reach that limit may still differ on the barrier. Tunnelling, other conformers and a weakly bound molecule's free gliding are left out, so the spread isn't the whole error. These are single steps on an ideal face, and not rates of growth.", "celsius": [150, 250, 350], "pressures_Pa": {"precursor": 10}}, "surfaces": {"Cu(111)": {"is": "bare Cu(111)", "work_function_eV": {"r²SCAN+rVV10": 4.93}}, "Ta₂O₅": {"is": "amorphous Ta₂O₅ with 4.7 OH per nm²", "note": "This is one patch of 1.3 nm² of one glass, whose sites differ from each other and from other patches'.", "slab's_band_edges_from_the_vacuum_eV": {"r²SCAN+rVV10": {"highest_filled": -6.63, "lowest_empty": -2.87}, "HSE06-D3(BJ)": {"highest_filled": -7.41, "lowest_empty": -2.54}}}}, "precursor_on_the_clean_surfaces": {"Cu(111)": {"cell": "0.88 nm², 64 atoms before the gas, 4×4 k-points and 510 eV", "whole_molecule": {"held_by": "7 bonds between its Hf and the face's Cu and 8 bonds between its I and the face's Cu", "shortest_distances_Å": {"its Hf to the face's Cu": 2.39, "its I to the face's Cu": 2.74}, "its_most_stretched_bond": "Hf–I, by 10%", "bader_charge_of_the_bound_molecule_e": -0.05, "binding_energy_eV": {"r²SCAN+rVV10": -2.83, "rev-vdW-DF2": -2.14, "optB88-vdW": -2.1, "spread": "0.73 eV (26%)"}, "vibrations": "calculated", "desorption": {"log10_prefactor_per_second_at_250_C": 17.4, "log10_rate_constant_per_second": {"r²SCAN+rVV10": [-15.0, -8.8, -4.6], "rev-vdW-DF2": [-6.8, -2.1, 1.0], "optB88-vdW": [-6.3, -1.8, 1.3], "spread": [8.7, 7.0, 5.9]}}}, "fastest_reaction_by_r²SCAN+rVV10_at_250_C": {"equation": "HfI₄ → HfI₃* + I*", "doubts": ["Some of these results are doubtful; see the notes after them."], "sort": "scission of its Hf–I bond", "lengths_at_its_top_Å": {"Hf–I, parting": 3.89}, "bader_charge_of_the_gas's_atoms_at_its_end_e": 0.03, "barrier_eV": {"r²SCAN+rVV10": 0.2, "rev-vdW-DF2": 0.16, "optB88-vdW": 0.14, "spread": "0.06 eV (30%)"}, "vibrations": "calculated", "log10_prefactor_per_second_at_250_C": 12.3, "notes_on_the_results": {"doubts": ["By r²SCAN+rVV10 at 250 °C its product mostly falls back, so its rate rests on the assumed further step, and would be higher if that is quicker, as when its parts move apart on the metal or one of them desorbs."]}}}, "Ta₂O₅": {"cell": "1.27 nm², 102 atoms before the gas, 1×1 k-points and 540 eV", "doubts": ["Some of these results are doubtful; see the notes after them."], "whole_molecule": {"held_by": "1 bond between its Hf and the face's O and 3 hydrogen bonds between its I and the face's H", "shortest_distances_Å": {"its Hf to the face's O": 1.88, "its I to the face's H": 2.49}, "its_most_stretched_bond": "Hf–I, by 11%", "bader_charge_of_the_bound_molecule_e": -0.12, "binding_energy_eV": {"r²SCAN+rVV10": -2.59, "rev-vdW-DF2": -2.26, "optB88-vdW": -2.49, "HSE06-D3(BJ)": -3.08, "ωB97M-V": -2.78, "spread": "0.82 eV (32%)"}, "vibrations": "calculated and estimated"}, "fastest_reaction_by_r²SCAN+rVV10_at_250_C": {"equation": "O–H* + HfI₄ → O–HfI₃* + HI", "sort": "exchange of its I with the face's O–H", "lengths_at_its_top_Å": {"O–H, parting": 1.03, "H–I, forming": 2.15, "Hf–O, forming": 2.09}, "barrier_eV": {"r²SCAN+rVV10": 0.79, "rev-vdW-DF2": 0.85, "optB88-vdW": 0.85, "HSE06-D3(BJ)": 0.81, "spread": "0.06 eV (8%)"}, "reaction_energy_with_the_by_product_in_the_gas_eV": {"r²SCAN+rVV10": -1.75, "rev-vdW-DF2": -1.46, "optB88-vdW": -1.66, "HSE06-D3(BJ)": -2.1, "spread": "0.64 eV (37%)"}, "desorption_barrier_of_the_by_product_eV": {"r²SCAN+rVV10": 0.55, "rev-vdW-DF2": 0.51, "optB88-vdW": 0.57, "HSE06-D3(BJ)": 0.66, "spread": "0.15 eV (27%)"}, "vibrations": "calculated", "log10_prefactor_per_second_at_250_C": 11.5}, "other_reactions": [{"equation": "HfI₄ → HfI₃* + I* (one of its paths)", "doubts": ["Some of these results are doubtful; see the notes after them."], "notes_on_the_results": {"doubts": ["At 250 °C its product mostly falls back.", "Another proposed path, which might be lower, came to nothing in DFT.", "One of its bonds parts where no saddle was located, so its saddle is that of another stage.", "Its reaction energy is that of a lower form of the product, to which no way was calculated."]}}, {"equation": "HfI₄ → HfI₃* + I* (one of its paths)", "doubts": ["Some of these results are doubtful; see the notes after them."], "r²SCAN+rVV10": {"earlier_saddle_on_the_way_to_the_bound_molecule_eV": -0.71}, "notes_on_the_results": {"doubts": ["At 250 °C its product mostly falls back.", "A stretch of its way has no located saddle, and a higher one may lie there.", "The bound molecule, or a like form of it, lies on its path, past a saddle at -0.71 eV in r²SCAN+rVV10. That saddle counts in the rate from the gas and in desorption, though another way in might be lower. The top that is given is the highest after it, and its vibrations are estimated."]}}], "notes_on_the_results": {"doubts": ["One of the face's protons moved to, or well towards, another atom under the bound molecule. The binding includes that, and no barrier to it was searched for."]}}}, "comparison": {"about": "These are calculated steps on ideal slabs, and no forecast of whether or where a film grows, even where the methods agree. A rule that we built on such steps called 22 of 50 published cases of selective deposition rightly (44%), where always saying “no selectivity” gets 25. What follows comes from the same states as the rates above. The precursor's uptake is how often an empty site gains it for at least a second. Where the bound molecule stays that long, every collision is assumed to count, less any that a calculated saddle before that state turns back. Otherwise it's the collisions times the chance of its likeliest reaction that leaves its central atom there. It has a range where a product can fall back or carry that atom off, or where the whole molecule, if it ignored its neighbours, would fill most sites but leaves within a second, as the further step that uses that state up takes a second or no time. Where r²SCAN+rVV10 has a by-product leave within that second, its calculated exit is the further step, and gives no range.", "log10_of_the_precursor's_uptake_on_Cu(111)_over_that_on_Ta₂O₅": {"r²SCAN+rVV10": [0.0, 0.0, 0.0], "rev-vdW-DF2": [0.0, 0.0, -0.9], "optB88-vdW": [0.0, 0.0, -0.8], "spread": [0.0, 0.0, 0.9]}, "at_250_C": "By r²SCAN+rVV10, on Cu(111) the precursor binds by 2.8 eV and stays, and is assumed to be taken up at every collision, which is an upper limit, as any barrier on its way in is left out. On Ta₂O₅ the precursor is taken up by reacting (O–H* + HfI₄ → O–HfI₃* + HI), at about 10^4 s⁻¹. Its calculated uptake is within tenfold on the two by all 3 methods. It's over 1 s⁻¹ on both by all 3 methods."}, "run_times": {"about": "Measured hours of all the calculations that this pair draws on, most of which other records share. A card is a GPU.", "programs": ["dft", "dft", "PET-MAD-S 1.6.0", "simple-dftd3 1.7"], "r²SCAN+rVV10": {"core_hours": 320.66}, "rev-vdW-DF2": {"core_hours": 14.41}, "optB88-vdW": {"core_hours": 21.26}, "HSE06-D3(BJ)": {"core_hours": 36.82, "card_hours": 0.03}, "ωB97M-V": {"core_hours": 101.94, "card_hours": 0.07}, "searches, and other runs": {"core_hours": 75.35, "card_hours": 0.07}}}